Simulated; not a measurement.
{"formula": "Y2Zn5Al", "space_group": "Cmcm", "property": "orbital make-up of the electronic states", "method": {"name": "r²SCAN, with Löwdin's projections of the states", "program": "our DFT code", "known_error": "In our tests on 61 crystals, our DFT code and VASP agreed within 0.05 eV on a centre and 1 point on a share nine times in ten, but another choice of orbitals often changes a share by 10 to 60% of itself, and typically moves a centre by 0.1 eV, or by 0.3 for an early metal's d and 0.7 for a metal's p."}, "notes": ["Our DFT code projects the states on free atoms' orbitals, made orthogonal by Löwdin's method, and our own script averages over energy, so counts and shares are approximate.", "A shell's centre is the mean energy of the middle 80% of its filled states, over all its element's atoms, and its marks are the means around their 10% and 90% points. Its count includes its share of the bonds, so a formally empty shell has one too.", "In our tests against measurement (in arXiv:1505.05245 and arXiv:2007.11150), r²SCAN put the d states of Zn and Cd 1.6 to 3.2 eV too high.", "Energies are from the Fermi level, and states are counted down to −17 eV. A shell may have gaps between its marks, so its centre is a mean and needn't be a level. Weight in a distant band can pull a mark far out, and the centre too.", "Densities of states are of both spins, and are converged to about 5%, except beside narrow peaks and in dips. Those at the Fermi level are averaged over about 0.1 eV, so beside a steep edge they take in its tail.", "The rest of the states lies in shells that aren't named, such as most elements' outer s, or in no orbital, as between the atoms. Most metals' empty p shells aren't projected on, so their neighbours' counts and shares take in part of that weight.", "The d shell of Y is wide enough to take in part of the neighbours' states, so its weight in the filled states and at the Fermi level can be too high."], "values": {"filled_shells": {"Y 4d": {"electrons_per_atom": 2.6, "centre_eV": -1.9, "lower_mark_eV": -5.9, "upper_mark_eV": -0.2}, "Zn 3d": {"electrons_per_atom": 10.0, "centre_eV": -7.37, "lower_mark_eV": -7.9, "upper_mark_eV": -6.9}, "Al 3p": {"electrons_per_atom": 3.0, "centre_eV": -1.99, "lower_mark_eV": -5.4, "upper_mark_eV": -0.4}}, "states_at_the_fermi_level_per_eV_per_atom": 0.52, "mean_states_per_eV_per_atom_in_ranges_from_the_fermi_level": {"−1.5 to 0 eV": 0.56, "−0.3 to 0 eV": 0.59, "0 to 0.3 eV": 0.45, "0 to 1.5 eV": 0.33}, "shares_at_the_fermi_level_percent": {"Y 4d": 52, "Al 3p": 14, "Zn 3d": 1, "the rest": 32}, "states_at_the_fermi_level_per_eV_per_atom_of_its_element": {"Y 4d": 1.07, "Zn 3d": 0.011, "Al 3p": 0.59}}, "structure": {"cell": {"a": 4.296, "b": 15.812, "c": 8.832}, "sites": [["Y", "4a", 0, 0, 0], ["Y", "4c", 0, 0.2005, 0.25], ["Zn", "4c", 0, 0.3975, 0.25], ["Zn", "8f", 0, 0.1879, 0.6077], ["Zn", "8f", 0, 0.3508, 0.5202], ["Al", "4c", 0, 0.5549, 0.25]], "relaxed_in": "r²SCAN", "starting_structure": "a calculated one from the Alexandria database"}, "ground_state": {"method": "r²SCAN", "program": "our DFT code", "energy_above_hull_meV_per_atom": 14, "magnetic_order": "none"}, "notes_on_the_results": {"notes": ["Within 1.5 eV of the Fermi level the density of states, per eV and atom and averaged over about 0.1 eV, is highest (0.65) at −0.25 eV. It stays above half of that from −1.73 to +0.42 eV, which reaches beyond those 1.5 eV. Within 1.5 eV of the Fermi level it is lowest (0.21) at +0.95 eV."]}, "run_times": {"this_property": ["Our DFT code, r²SCAN single point with density of states (16 atoms, 324 k-points, 2,048-point k-mesh for the density of states): 83 s on 16 vCPUs (AMD EPYC)."]}}